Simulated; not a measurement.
{"formula": "KNa2BN2", "space_group": "I4/mmm", "property": "Seebeck coefficient against doping and temperature", "of": {"carriers": "holes"}, "method": {"name": "Boltzmann equation at a constant relaxation time, on HSE06's bands with spin–orbit coupling, as our own script fitted them to its levels and r²SCAN's", "program": "The DFT code and BoltzTraP2 26.3.1", "known_error": "In our only tests with gaps over 1 eV in r²SCAN, on three oxides and TiCoSb, whose gaps reach 2.2 eV, it fell short of all 14 measured coefficients, typically by a third."}, "notes": ["BoltzTraP2 interpolated the bands from 161 k-points that symmetry leaves distinct, and misses further points near the edges by about 1 meV.", "Each mass is that of one parabolic band with as many holes and the same conductivity or Seebeck coefficient.", "The values without an axis are for grains of all orientations side by side.", "While one sign of carrier conducts, the coefficient depends on how the relaxation time changes with energy, and not on its length. The second set of values has scattering in proportion to the density of states, which in doped crystals missed measurements by more, nearly always falling short, and sometimes had the wrong sign.", "Doping only moves the Fermi level in the static crystal's bands, which is crude at 10²¹ per cm³. Phonon drag and polarons are left out, and whether the crystal can be so doped or so heated isn't calculated.", "The remaining notes are on the crystal's structure and ground state.", "The gap in r²SCAN is typically 20 to 30% too narrow, by our tests."], "caution": "Some of these results are doubtful; see the notes after them.", "values": {"net_doping_per_cm3": [1e+18, 1e+19, 1e+20, 1e+21], "seebeck_coefficient_microvolt_per_K": {"300 K": [752, 554, 356, 166], "600 K": [818, 620, 422, 225], "900 K": [851, 653, 454, 256]}, "seebeck_coefficient_with_scattering_by_density_of_states_microvolt_per_K": {"300 K": [713, 514, 318, 137], "600 K": [792, 594, 396, 203], "900 K": [834, 635, 437, 241]}, "seebeck_coefficient_by_axis_microvolt_per_K": {"a": {"300 K": [758, 560, 362, 173], "600 K": [824, 626, 427, 230], "900 K": [853, 655, 456, 258]}, "c": {"300 K": [741, 542, 345, 153], "600 K": [807, 609, 410, 214], "900 K": [846, 648, 450, 253]}}, "conductivity_over_relaxation_time_1e18_per_ohm_m_s": {"300 K": [0.011, 0.11, 1.1, 11], "600 K": [0.0098, 0.098, 0.98, 9.5], "900 K": [0.0086, 0.086, 0.85, 8.3]}, "conductivity_over_relaxation_time_by_axis_1e18_per_ohm_m_s": {"a": {"300 K": [0.011, 0.11, 1.1, 11], "600 K": [0.01, 0.1, 1.0, 9.9], "900 K": [0.0089, 0.089, 0.89, 8.7]}, "c": {"300 K": [0.012, 0.12, 1.2, 11], "600 K": [0.0094, 0.094, 0.93, 8.8], "900 K": [0.0078, 0.078, 0.78, 7.5]}}, "fermi_level_below_the_valence_band_top_eV": {"300 K": [-0.17, -0.11, -0.04, 0.03], "600 K": [-0.38, -0.26, -0.14, -0.01], "900 K": [-0.62, -0.44, -0.26, -0.07]}, "conductivity_mass_in_electron_masses": {"300 K": [2.5, 2.5, 2.5, 2.6], "600 K": [2.9, 2.9, 2.9, 3.0], "900 K": [3.3, 3.3, 3.3, 3.4]}, "seebeck_mass_in_electron_masses": {"300 K": [7.4, 7.4, 7.4, 7.1], "600 K": [6.2, 6.2, 6.2, 5.9], "900 K": [5.3, 5.3, 5.3, 5.1]}, "highest_power_factor_over_relaxation_time_1e10_W_per_m_K2_s": {"300 K": 30, "600 K": 48, "900 K": 54}, "doping_at_that_power_factor_per_cm3": {"300 K": 1e+21, "600 K": 1e+21, "900 K": 1e+21}, "seebeck_coefficient_at_that_power_factor_microvolt_per_K": {"300 K": 166, "600 K": 225, "900 K": 256}, "gap_of_these_bands_eV": 3.09}, "structure": {"cell": {"a": 4.206, "c": 10.272}, "sites": [["K", "2a", 0, 0, 0], ["Na", "4d", 0, 0.5, 0.25], ["B", "2b", 0, 0, 0.5], ["N", "4e", 0, 0, 0.3691]], "relaxed_in": "r²SCAN", "starting_structure": "a calculated one from the Materials Project"}, "ground_state": {"method": "r²SCAN", "program": "dft", "energy_above_hull_meV_per_atom": 0, "magnetic_order": "none"}, "notes_on_the_results": {"notes": ["The bands are r²SCAN's, corrected by a fit to HSE06's own levels at 60 k-points. Near the edges the fit misses a point that is left out of it by about 1 meV, on average.", "The bands have a gap of 3.09 eV, against a gap of 2.46 eV in r²SCAN with spin–orbit coupling.", "Within 0.3 eV of their top, the valence bands have maxima at the zone-boundary point k = (0, 0, 1) (one valley) and at the zone-boundary point k = (0, 0, 1) (one valley, 0.02 eV lower). Here k is in the reciprocal axes of the conventional cell. Valleys with a barrier of under 15 meV between them count as one.", "The highest power factor is sought among the dopings of 10¹⁷ to 10²¹ per cm³ that give the coefficient the carriers' own sign, and leave the Fermi level within 0.5 eV of the gap. At 300, 600 and 900 K it is still rising at one of those limits."]}, "run_times": {"this_property": ["r²SCAN+SOC single point with band energies, 3 runs (6 atoms, 128 k-points): from 12 s (bands at 20 k-points) to 19 s (bands at 48 k-points) on 4 vCPUs (Intel Xeon), summing to 44 s.", "r²SCAN+SOC single point with band energies (6 atoms, 128 k-points, bands at 133 k-points): 11 s on 16 vCPUs (Intel Xeon).", "Gaussian-process model of a hybrid's correction to the bands, 3 runs: 1 to 2 s each on 4 vCPUs (AMD EPYC), summing to 4 s.", "HSE06+SOC single point with band energies, 2 runs (6 atoms, 75 k-points, light settings): 22 s (bands at 20 k-points) and 25 s (bands at 28 k-points) on 16 vCPUs (Intel Xeon).", "BoltzTraP2, band interpolation and Boltzmann transport (6 atoms, 3 bands, 161 irreducible k-points): 4 s on 4 vCPUs (AMD EPYC).", "BoltzTraP2, band interpolation and search for valleys (6 atoms, 3 bands, 161 irreducible k-points): 2 s on 4 vCPUs (AMD EPYC).", "Together these used 19 vCPU-minutes."]}}